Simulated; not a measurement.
{"material": "amorphous SiO₂/largely crystalline HfO₂ with an oxide layer of 75% La and 25% Sn", "family": "dipole layers between amorphous silica and largely crystalline hafnia", "design": {"dopant": "Sn", "codopant": "La", "share": 75}, "added_cations_1e14_per_cm2": {"La": 5.44, "Sn": 1.81}, "method": "Learned potentials made this structure. NEP89 quenched the two films, and PET-MAD relaxed them, and then, with every mass set to 25 u, melted the middle of the stack at 5000 K, held it at 3200 K for 4.5 ps, cooled it to 1400 K in 9 ps and then to 100 K, and relaxed it. r²SCAN at 500 eV (PAW, Γ point, dipole correction) then relaxed it for up to 12 steps, towards 0.12 eV/Å. Atoms tagged 0 stayed where the potentials put them, and those tagged 2 moved as one body. The undoped stacks' and crystalline oxides' values were calculated beforehand in the DFT code, with the same PAW files. A threshold shift is the vacuum step of a blank, which is the same stack with a layer of HfO₂, less this stack's.", "check_against_measurements": "This method missed its check: for six elements, differences between mean shifts were 0.32 V off, where 0.25 was allowed and predicting no change gives 0.44. That supports a large change's direction, and not its size. The other quantities are unchecked. No measured shift was compared for Sn.", "limits": "There is no silicon channel, gate metal or fixed charge, and the layer was put at the interface by hand. The potentials have no explicit long-range electrostatics. PET-MAD's energies favour large dipoles more than r²SCAN's do, so it probably exaggerates differences between layers. The slab's free faces can set its gap. The melt's height is fixed by an assumed volume for each oxide, which the added thickness mostly repeats.", "note": "This is one small glass. Its step scatters from glass to glass by 0.6 to 1.2 V, depending on the layer, so only the mean of many is a prediction. A state's shares are as the DFT code divides it among the atoms, and another division would give other shares.", "zero_of_the_shifts": "The blank only adds HfO₂ to HfO₂, which should shift nothing, yet its vacuum step lies 0.26 ± 0.05 V from that of the stack with no layer, for an unknown cause. So the zero of these shifts is unsure by about that much, and those from the blank were mostly more negative than the measured ones.", "threshold_shift_of_all_cells_V": {"mean": -0.511, "standard_error": 0.065, "cells": 123, "mean_from_the_stack_with_no_layer": -0.237}, "r2SCAN": {"vacuum_step_hafnia_less_silica_eV": -0.985, "slab_gap_eV": 3.63, "highest_filled_state_shares": {"O": 0.96, "Si": 0.0, "Hf": 0.02, "La": 0.01, "Sn": 0.01}, "lowest_empty_state_shares": {"O": 0.58, "Si": 0.05, "Hf": 0.02, "La": 0.04, "Sn": 0.32}, "threshold_shift_V": -0.641, "largest_force_left_eV_per_angstrom": 0.109, "dopants": {"La": {"effective_coordination_number": 5.81, "oxygen_bond_angstrom": 2.47, "share_of_its_oxygens_on_Si": 0.36, "share_of_its_oxygens_on_Hf": 0.64}, "Sn": {"effective_coordination_number": 4.98, "oxygen_bond_angstrom": 2.045, "share_of_its_oxygens_on_Si": 0.38, "share_of_its_oxygens_on_Hf": 0.38}}, "Si_O_Si_bridges": 42, "oxygens_on_one_Si": 12, "O_O_bonds": 0}, "structure_from_the_learned_potentials": {"cell_angstrom": [10.5, 10.5, 30.0], "elements": "O Si O O O O O O O O O O O Si Si Si O O Si Si O O O O Si Si O Si Si O Si O Si O O O O Si O Si Si O O O Si O O O O O Si O O O O O O O Si O Si O Si O O Si Si Si Si O O O O Hf O O O Hf O O O Hf O O Hf O O Hf Hf O O Hf O O O O Hf O O O O Hf Hf O Hf O Hf Hf O Hf O O O Hf O O Hf O O Hf O O O Hf Hf O Hf O O O O Hf Hf O O Hf O O O O O Hf O O O La O O La La O O La O Sn O O Sn O O O O O La La", "tags": "100110001110111100110010000011100110110001111101011010011110000111001100121121222111221122211111122121222221211212221121221121112212211221112221111111111111111111111", "positions_angstrom": [[7.796, 8.564, 12.883], [8.002, 7.991, 6.35], [7.133, 3.147, 7.721], [8.067, 6.409, 9.638], [1.281, 6.488, 10.831], [8.863, 3.274, 5.813], [6.727, 7.056, 5.964], [1.797, 2.548, 8.8], [10.309, 7.722, 12.587], [9.328, 3.877, 19.36], [1.407, 5.803, 13.413], [3.029, 1.208, 6.886], [9.772, 10.262, 12.352], [5.075, 0.044, 12.431], [9.52, 3.752, 11.981], [3.147, 3.306, 19.7], [7.755, 9.486, 5.688], [6.931, 1.698, 5.464], [5.037, 5.163, 11.799], [2.681, 1.114, 13.953], [6.109, 5.636, 8.096], [7.339, 0.576, 7.825], [10.263, 3.039, 10.751], [2.779, 5.827, 8.702], [5.842, 5.8, 6.509], [6.678, 1.872, 8.592], [9.803, 2.257, 8.269], [6.895, 0.259, 6.266], [4.568, 8.887, 9.771], [9.539, 4.738, 16.31], [0.445, 6.274, 12.218], [10.271, 7.116, 8.481], [10.006, 3.238, 6.95], [6.488, 5.031, 14.794], [5.357, 3.58, 12.147], [5.298, 10.439, 6.268], [6.08, 5.379, 10.616], [6.572, 2.57, 11.704], [10.113, 4.796, 7.396], [2.876, 5.554, 7.102], [8.895, 7.682, 9.14], [6.868, 2.162, 10.163], [7.928, 3.343, 12.178], [4.947, 9.974, 10.914], [9.188, 8.757, 12.051], [9.938, 3.507, 13.546], [8.03, 8.326, 7.935], [3.552, 5.374, 11.204], [1.516, 6.285, 6.517], [4.464, 7.177, 15.735], [0.82, 0.224, 11.957], [4.183, 9.732, 8.434], [6.374, 1.135, 12.5], [0.881, 2.665, 6.301], [4.234, 6.1, 6.378], [9.076, 8.654, 10.415], [9.442, 9.912, 15.62], [3.382, 7.894, 10.266], [2.745, 6.391, 10.21], [3.01, 3.944, 6.909], [10.464, 6.344, 7.058], [6.355, 4.455, 5.694], [4.367, 0.51, 7.472], [9.703, 5.325, 11.756], [0.709, 0.761, 10.384], [6.478, 6.383, 9.453], [2.219, 2.569, 7.22], [7.271, 3.165, 6.108], [0.386, 2.123, 9.545], [5.813, 7.862, 9.54], [9.401, 7.14, 6.051], [5.075, 1.674, 8.374], [7.541, 7.356, 20.907], [9.119, 10.082, 24.108], [5.535, 1.188, 19.039], [0.129, 2.213, 16.644], [5.618, 8.619, 22.714], [8.751, 5.459, 20.367], [2.119, 0.842, 22.528], [2.12, 3.367, 22.716], [7.369, 0.876, 24.484], [5.546, 8.364, 17.092], [1.286, 7.721, 15.632], [2.951, 2.33, 15.012], [7.368, 7.5, 23.004], [3.867, 6.126, 24.475], [9.395, 9.063, 18.08], [8.939, 3.148, 17.503], [2.119, 10.084, 24.109], [3.87, 8.934, 24.535], [9.117, 0.836, 22.525], [5.624, 10.352, 20.416], [5.755, 10.275, 16.461], [8.908, 6.664, 18.856], [8.964, 1.254, 18.393], [7.387, 2.186, 20.885], [9.107, 1.151, 20.429], [3.869, 0.876, 24.479], [2.119, 8.617, 22.717], [1.488, 10.408, 18.185], [5.62, 6.093, 22.523], [1.998, 6.411, 20.35], [3.869, 2.251, 23.008], [9.119, 3.362, 22.719], [5.619, 4.836, 24.104], [7.366, 3.686, 24.534], [3.867, 7.502, 23.006], [10.29, 0.263, 17.2], [7.368, 8.934, 24.531], [2.635, 7.171, 16.878], [7.962, 2.482, 15.548], [0.37, 3.683, 24.534], [5.831, 8.688, 19.246], [5.62, 10.085, 24.108], [9.12, 8.613, 22.716], [0.366, 6.124, 24.484], [9.148, 8.519, 19.95], [4.089, 2.734, 20.898], [9.122, 6.086, 22.523], [1.805, 0.474, 20.222], [2.113, 6.09, 22.525], [3.869, 3.686, 24.534], [6.917, 3.485, 17.869], [5.733, 6.783, 20.078], [0.368, 7.497, 23.009], [3.633, 10.194, 20.479], [6.051, 3.09, 19.597], [8.685, 6.194, 14.225], [0.369, 8.933, 24.536], [7.368, 6.127, 24.476], [1.303, 1.378, 13.059], [2.118, 4.834, 24.107], [7.368, 2.249, 23.01], [2.733, 5.172, 16.461], [3.859, 7.109, 20.791], [0.369, 2.248, 23.008], [5.619, 3.368, 22.714], [1.626, 6.994, 18.544], [2.455, 2.029, 19.008], [4.325, 3.854, 18.695], [5.621, 0.842, 22.527], [9.119, 4.834, 24.108], [0.367, 0.874, 24.48], [0.42, 1.947, 20.903], [0.15, 7.145, 20.874], [3.554, 0.627, 17.137], [5.494, 6.438, 18.13], [5.239, 9.384, 13.52], [9.491, 7.39, 16.409], [1.241, 3.961, 15.174], [1.864, 9.528, 12.151], [7.815, 10.021, 20.444], [7.4, 0.055, 14.843], [3.854, 1.03, 12.82], [8.333, 4.237, 14.678], [7.121, 8.011, 15.688], [6.787, 4.963, 20.257], [6.843, 7.0, 13.962], [3.647, 8.865, 17.477], [5.239, 6.379, 12.882], [0.003, 9.974, 20.423], [2.139, 4.504, 20.047], [2.653, 10.285, 14.892], [5.038, 4.752, 16.554], [2.828, 8.204, 13.687]]}, "structure_after_r2SCAN": {"cell_angstrom": [10.5, 10.5, 30.0], "elements": "O Si O O O O O O O O O O O Si Si Si O O Si Si O O O O Si Si O Si Si O Si O Si O O O O Si O Si Si O O O Si O O O O O Si O O O O O O O Si O Si O Si O O Si Si Si Si O O O O Hf O O O Hf O O O Hf O O Hf O O Hf Hf O O Hf O O O O Hf O O O O Hf Hf O Hf O Hf Hf O Hf O O O Hf O O Hf O O Hf O O O Hf Hf O Hf O O O O Hf Hf O O Hf O O O O O Hf O O O La O O La La O O La O Sn O O Sn O O O O O La La", "tags": "100110001110111100110010000011100110110001111101011010011110000111001100121121222111221122211111122121222221211212221121221121112212211221112221111111111111111111111", "positions_angstrom": [[7.772, 8.512, 12.795], [8.002, 7.991, 6.35], [7.133, 3.147, 7.721], [8.063, 6.412, 9.644], [1.28, 6.546, 10.822], [8.863, 3.274, 5.813], [6.727, 7.056, 5.964], [1.797, 2.548, 8.8], [10.302, 7.701, 12.581], [9.048, 3.676, 19.144], [1.334, 5.69, 13.341], [3.029, 1.208, 6.886], [9.768, 10.247, 12.321], [5.073, 0.055, 12.357], [9.482, 3.771, 11.878], [2.906, 3.156, 19.404], [7.755, 9.486, 5.688], [6.931, 1.698, 5.464], [4.985, 5.133, 11.733], [2.695, 1.082, 13.844], [6.109, 5.636, 8.096], [7.339, 0.576, 7.825], [10.258, 3.041, 10.696], [2.779, 5.827, 8.702], [5.842, 5.8, 6.509], [6.678, 1.872, 8.592], [9.803, 2.257, 8.269], [6.895, 0.259, 6.266], [4.587, 8.877, 9.752], [9.384, 4.597, 16.148], [0.405, 6.248, 12.172], [10.271, 7.116, 8.481], [10.006, 3.238, 6.95], [6.398, 4.952, 14.576], [5.293, 3.551, 12.088], [5.298, 10.439, 6.268], [6.056, 5.345, 10.576], [6.538, 2.574, 11.672], [10.113, 4.796, 7.396], [2.876, 5.554, 7.102], [8.895, 7.682, 9.14], [6.869, 2.155, 10.15], [7.869, 3.417, 12.092], [4.984, 9.993, 10.845], [9.192, 8.743, 12.032], [9.877, 3.456, 13.419], [8.03, 8.326, 7.935], [3.495, 5.308, 11.156], [1.516, 6.285, 6.517], [4.313, 7.077, 15.504], [0.803, 0.208, 11.902], [4.183, 9.732, 8.434], [6.374, 1.138, 12.46], [0.881, 2.665, 6.301], [4.234, 6.1, 6.378], [9.099, 8.658, 10.396], [9.378, 9.744, 15.384], [3.421, 7.87, 10.271], [2.734, 6.392, 10.202], [3.01, 3.944, 6.909], [10.464, 6.344, 7.058], [6.355, 4.455, 5.694], [4.367, 0.51, 7.472], [9.676, 5.335, 11.626], [0.674, 0.745, 10.336], [6.479, 6.379, 9.45], [2.219, 2.569, 7.22], [7.271, 3.165, 6.108], [0.384, 2.111, 9.521], [5.836, 7.863, 9.522], [9.401, 7.14, 6.051], [5.075, 1.674, 8.374], [7.302, 7.179, 20.636], [8.858, 9.908, 23.824], [5.309, 1.023, 18.78], [-0.039, 2.061, 16.441], [5.358, 8.444, 22.43], [8.506, 5.306, 20.101], [1.858, 0.667, 22.244], [1.859, 3.193, 22.432], [7.109, 0.702, 24.199], [5.404, 8.212, 16.906], [1.227, 7.666, 15.442], [2.979, 2.272, 14.935], [7.107, 7.326, 22.72], [3.606, 5.952, 24.191], [9.201, 8.922, 17.84], [8.733, 2.975, 17.264], [1.859, 9.91, 23.825], [3.609, 8.76, 24.251], [8.856, 0.662, 22.241], [5.414, 10.205, 20.174], [5.636, 10.118, 16.332], [8.676, 6.503, 18.591], [8.75, 1.077, 18.111], [7.113, 1.996, 20.608], [8.86, 1.004, 20.148], [3.608, 0.702, 24.195], [1.858, 8.443, 22.433], [1.321, 10.21, 17.959], [5.359, 5.919, 22.238], [1.742, 6.266, 20.066], [3.608, 2.077, 22.724], [8.858, 3.188, 22.435], [5.358, 4.661, 23.82], [7.105, 3.512, 24.25], [3.607, 7.328, 22.722], [10.149, 0.104, 16.976], [7.107, 8.76, 24.247], [2.508, 7.047, 16.709], [7.814, 2.37, 15.303], [0.11, 3.509, 24.25], [5.634, 8.513, 19.037], [5.359, 9.911, 23.824], [8.86, 8.439, 22.432], [0.106, 5.95, 24.2], [8.908, 8.36, 19.692], [3.844, 2.62, 20.618], [8.862, 5.912, 22.239], [1.563, 0.308, 19.969], [1.852, 5.916, 22.241], [3.609, 3.511, 24.25], [6.694, 3.315, 17.595], [5.475, 6.611, 19.835], [0.108, 7.322, 22.725], [3.419, 10.067, 20.21], [5.818, 2.941, 19.316], [8.616, 6.093, 14.039], [0.109, 8.759, 24.252], [7.108, 5.953, 24.191], [1.304, 1.376, 12.986], [1.858, 4.66, 23.823], [7.107, 2.075, 22.725], [2.584, 5.06, 16.265], [3.588, 6.953, 20.509], [0.109, 2.074, 22.724], [5.358, 3.194, 22.43], [1.323, 6.847, 18.267], [2.193, 1.87, 18.766], [4.09, 3.627, 18.366], [5.361, 0.668, 22.243], [8.858, 4.659, 23.824], [0.106, 0.7, 24.196], [0.169, 1.79, 20.626], [-0.11, 6.974, 20.604], [3.452, 0.498, 16.998], [5.217, 6.259, 17.904], [5.233, 9.394, 13.434], [9.447, 7.252, 16.209], [1.125, 3.775, 15.061], [1.861, 9.528, 12.041], [7.585, 9.863, 20.173], [7.289, -0.063, 14.742], [3.85, 1.048, 12.697], [8.225, 4.144, 14.487], [7.025, 7.871, 15.562], [6.538, 4.796, 19.984], [6.802, 6.927, 13.816], [3.513, 8.716, 17.305], [5.163, 6.399, 12.756], [-0.239, 9.816, 20.164], [1.915, 4.375, 19.725], [2.639, 10.232, 14.736], [4.852, 4.582, 16.262], [2.799, 8.132, 13.557]]}, "run_times": ["melt and quench of 2 cells with the learned potential PET-MAD, 64 runs (165 atoms): 2,073 to 5,273 s each on 4 vCPUs (AMD EPYC, Intel Xeon).", "r²SCAN relaxation, 128 runs (165 atoms): 131 to 2,076 s each on 16 vCPUs (AMD EPYC, Intel Xeon).", "HSE06 single point, 4 runs (165 atoms): 405 to 463 s each on 16 vCPUs (AMD EPYC)."]}